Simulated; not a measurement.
{"formula": "Ti6Ga2As", "space_group": "P-62m", "property": "electric field gradients and quadrupole couplings", "method": {"name": "r²SCAN", "program": "dft", "known_error": "In our tests on 74 crystals, 83 quadrupole couplings of various elements lay typically 10% from the measured ones, and within 25% four times in five, though small ones can be far off."}, "notes": ["The gradients are for atoms at rest. Vzz is the tensor's principal value of largest size. A coupling is the size of eQVzz/h, for the isotope's tabulated quadrupole moment Q (Stone, IAEA, INDC(NDS)-0833, 2021). A site's number counts its element's sites in the structure's order."], "caution": "Some of these results are doubtful; see the notes after them.", "structure": {"cell": {"a": 7.011, "c": 3.45}, "sites": [["Ti", "3f", 0.2642, 0, 0], ["Ti", "3g", 0.6038, 0, 0.5], ["Ga", "2c", "1/3", "2/3", 0], ["As", "1b", 0, 0, 0.5]], "relaxed_in": "r²SCAN", "starting_structure": "a calculated one from the Alexandria database"}, "values": {"sites": {"Ti1": {"Vzz_1e21_V_per_m2": 0.93, "asymmetry": 0.16, "isotope": "49Ti", "quadrupole_coupling_size_MHz": 5.58, "highest_NQR_line_MHz": 1.19}, "Ti2": {"Vzz_1e21_V_per_m2": -2.52, "asymmetry": 0.37, "isotope": "49Ti", "quadrupole_coupling_size_MHz": 15.1, "highest_NQR_line_MHz": 3.19}, "Ga": {"Vzz_1e21_V_per_m2": 8.53, "asymmetry": 0.0, "isotope": "69Ga", "quadrupole_coupling_size_MHz": 35.3, "highest_NQR_line_MHz": 17.6}, "As": {"Vzz_1e21_V_per_m2": -4.74, "asymmetry": 0.0, "Vzz_axis": "along c", "isotope": "75As", "quadrupole_coupling_size_MHz": 35.7, "highest_NQR_line_MHz": 17.8}}}, "ground_state": {"method": "r²SCAN", "program": "dft", "energy_above_hull_meV_per_atom": 7, "magnetic_order": "none"}, "notes_on_the_results": {"notes": ["By Löwdin's projections, As's p orbital along the axis of Vzz holds 1.32 electrons, and the two across it 1.34 each on average. These counts move charge from anions to cations, so they compare only between sites with like neighbours, and to about 0.03 electron. In our tests an imbalance of under 0.2 electron followed the gradient poorly.", "At Ti1, Ti2 and Ga, a coarser mesh of k-points may change the gradient by up to a quarter, or by 0.04 × 10²¹ V/m² where it is small."]}, "run_times": {"this_property": ["r²SCAN single point with electric field gradients (9 atoms, 3,456 k-points): 28 s on 16 vCPUs (AMD EPYC).", "r²SCAN single point with electric field gradients (9 atoms, 1,458 k-points): 34 s on 4 vCPUs (AMD EPYC).", "r²SCAN single point (9 atoms, 686 k-points): 28 s on 4 vCPUs (AMD EPYC).", "Together these used 12 vCPU-minutes."]}}